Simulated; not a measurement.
{"property": "adsorption energy", "adsorbate": "Hthd", "adsorbate_name": "2,2,6,6-tetramethyl-3,5-heptanedione (enol)", "adsorbate_formula": "C11H20O2", "surface": "Ru(0001), with a full layer of H in fcc hollows", "series": ["Adsorption of the β-diketones on Ru(0001), with a full layer of H in fcc hollows, changing the end groups", "Adsorption of Hthd on Ru(0001), changing how the surface is ended"], "definition": "The energy of the slab with one adsorbate, less those of the relaxed clean slab and the free adsorbate, so that a negative one means binding. It has no zero-point, thermal or spin–orbit term.", "method": "Plane-wave PAW DFT, with a dipole correction and Gaussian smearing of 0.2 eV, extrapolated to none. r²SCAN+rVV10 relaxed the slabs at a cutoff of 570 eV with a shifted 2×2 mesh, and their energies are single points with a shifted 3×3 mesh. rev-vdW-DF2 and vdW-DF2 each relaxed the lowest structure and its references again, with no search of its own (so a looser form may be lower in it) and with the slab scaled to its own lattice, at 510 eV (570 for vdW-DF2). The free adsorbate is in a box, at Γ with 0.01 eV of smearing, relaxed from a conformer that the learned potential OrbMol chose. The DFT code's cutoffs are the middle of a smooth edge, and its single points have its search for lower electronic states. The slab's runs have no spin.", "slab": "The slab was cut from the bulk crystal, with 4 atomic layers. The lowest 2 are held at the bulk's places. Its pattern was then repeated in a wider cell. Its cell has 100 Ru and 25 H, and one adsorbate on one side, which is 0.63 per nm².", "search": "The learned potential PET-MAD with D3 and another learned potential proposed poses from 240 starts and 48 further moves. DFT took a few steps in 10 trials, and went on to relax 4. The search was for the whole molecule, and didn't look for its reactions, whose products may lie much lower. Starts were put in contact, so a barrier may lie between the gas and a structure here.", "known_errors": "This sort of face wasn't checked against measurements. On others r²SCAN+rVV10 mostly bound small adsorbates too strongly, with mean errors of 23% for atoms, radicals and CO on bare metals, 31% for other molecules there and 41% on bare conducting compounds. Against the RPA on its own structures, on Cu, Ru, Mo and TiN, r²SCAN+rVV10 bound molecules more strongly by 0.42 eV on average (44%, in 38 cases), and atoms and radicals by 0.45 eV (12%, in 17). rev-vdW-DF2 did so by 21% and 13%. In 70 random cases, two searches that were at least as thorough as this one differed by over 0.05 eV in five (by up to 1.2 eV, or about 50%), and in a sixth only one of them found a minimum with the molecule whole. So a lower structure is missed in a few per cent or more. In 25 cases, 1.3 to 2 times the area moved the energy by 0.02 eV on average (1%), and 0.19 at most. On ten metallic faces two more held layers moved CO's and O's energies by 0.06 eV on average (2%), and by 0.13 at most.", "adsorption_energy_eV": {"r²SCAN+rVV10": -0.8, "rev-vdW-DF2": -0.66, "vdW-DF2": -0.65}, "agreement": "The 3 functionals agree on the sign. They span 0.15 eV, or 19% of r²SCAN+rVV10's value.", "log10_of_the_desorption_rate_per_s": {"about": "Only an estimate, which takes the binding energy for the barrier. Its prefactor of 1e16 per second is assumed, and could be off by two or three powers of ten. Each 0.1 eV of error in the energy is about another, and r²SCAN+rVV10 mostly binds too strongly, so the true rate is probably higher, and may lie outside the range. A reaction may come first.", "150 °C": {"r²SCAN+rVV10": 6, "range_over_the_functionals": [6, 8]}, "300 °C": {"r²SCAN+rVV10": 9, "range_over_the_functionals": [9, 10]}}, "in_r²SCAN+rVV10": {"geometry": {"about": "A bond here is a distance within 0.4 Å of the sum of two covalent radii, or 0.3 Å with H.", "binding": "No atom of it is within bonding distance of the surface, and it has no ordinary hydrogen bond.", "pair_that_comes_nearest_to_a_bond_ang": {"adsorbate H to surface Ru": 3.04}, "height_of_its_lowest_O_over_the_outermost_Ru_ang": 3.45, "largest_move_in_the_slab_but_for_H_ang": {"Ru": 0.0}, "shortest_distance_to_its_periodic_images_ang": 4.32}, "parts_of_the_energy_eV": {"straining_the_slab": 0.0, "straining_the_adsorbate": 0.08, "between_its_periodic_images_without_the_slab": -0.01, "joining_the_two_in_those_shapes": -0.87}, "rVV10's_term_within_the_whole_eV": -0.71, "bader_charges_e": {"net_on_the_adsorbate's_atoms": -0.03}, "dipole_of_the_free_adsorbate_debye": 2.77, "work_function_clean_and_covered_eV": [5.08, 4.58], "d_band_centre_of_the_clean_site_from_the_fermi_level_eV": {"Ru": -1.81}, "structure": {"about": "In Å, from the slab's nearest atom, with z along the outward normal.", "cell_ang": [[13.485, 0.0, 0.0], [-6.743, 11.678, 0.0], [0.0, 0.0, 31.0]], "adsorbate": ["C 3.33 -4.05 5.14", "C 3.36 -4.06 3.60", "C 3.35 -5.50 3.10", "C 4.64 -3.35 3.11", "C 2.13 -3.31 3.09", "O 1.26 -3.94 2.43", "C 1.94 -1.94 3.43", "C 0.75 -1.31 3.14", "O -0.19 -1.95 2.48", "C 0.42 0.10 3.60", "C -0.95 0.53 3.08", "C 1.50 1.07 3.09", "C 0.40 0.11 5.14", "H 3.38 -3.04 5.54", "H 4.18 -4.61 5.52", "H 2.41 -4.52 5.51", "H 3.37 -5.54 2.01", "H 2.46 -6.03 3.43", "H 4.24 -6.02 3.47", "H 4.70 -2.32 3.47", "H 4.68 -3.33 2.02", "H 5.51 -3.89 3.48", "H 2.70 -1.41 3.99", "H 0.21 -2.88 2.30", "H -1.74 -0.13 3.44", "H -1.16 1.55 3.42", "H -0.98 0.53 1.99", "H 1.25 2.08 3.42", "H 2.49 0.81 3.48", "H 1.54 1.06 2.00", "H 0.14 1.11 5.49", "H 1.38 -0.16 5.55", "H -0.34 -0.60 5.53"], "nearest_atoms_of_the_slab": ["H 0.00 0.00 0.00", "H 2.70 -4.67 0.00", "H 4.03 -2.33 0.01", "H 1.34 2.34 0.00", "H 5.39 -4.68 0.01", "H 2.69 -0.01 0.01", "H 4.04 -7.02 0.01", "H 1.35 -2.33 0.01", "H -2.70 -0.01 0.02", "H -1.35 2.34 0.01", "H -1.37 -2.35 0.01", "H -0.02 -4.68 0.01", "H 6.73 -2.34 0.02", "Ru -1.36 0.78 -1.02", "Ru 1.34 0.77 -1.02", "Ru 4.04 -3.90 -1.02", "Ru 2.69 -6.23 -1.02", "H 1.34 -7.00 0.02", "H 4.04 2.33 0.02", "Ru 1.34 -3.90 -1.02", "Ru 0.00 -1.56 -1.02", "Ru 5.39 -1.56 -1.02", "Ru 5.39 -6.23 -1.02", "Ru 6.74 -3.90 -1.02", "Ru -1.35 -3.90 -1.02", "Ru 2.69 3.11 -1.02"]}}, "as_the_other_functionals_relaxed_it": {"rev-vdW-DF2": {"lattice_longer_by_percent": 0.5, "distance_from_its_H_to_Ru_ang": 3.08}, "vdW-DF2": {"lattice_longer_by_percent": 3.6, "distance_from_its_H_to_Ru_ang": 3.22}}, "orbital_levels_from_the_vacuum_eV": {"about": "An empty level within 1.2 eV of the vacuum is left out.", "r²SCAN+rVV10": {"free_adsorbate": {"highest_filled": -6.02, "lowest_empty": -1.98}}}, "runs_below": "They are those on the slab with its adsorbate, and any that ran out of memory. The references' had like inputs, and are left out with their warnings. The first steps were stopped after six on purpose, which the DFT code can call a failure.", "run_times": ["relaxations with a learned potential, and not DFT (158 atoms): 47 s on one shared H100.", "search for poses with the learned potential PET-MAD-S 1.6.0 and D3 (158 atoms): 1,346 s on 16 vCPUs (Intel Xeon).", "run in the DFT code that needed more memory, 8 runs: 130 to 1,129 s each on 8 vCPUs (AMD EPYC, Intel Xeon).", "r²SCAN+rVV10 first steps from several poses in the DFT code, 3 runs (158 atoms): 1,415 to 2,527 s each on 16 vCPUs (AMD EPYC, Intel Xeon).", "r²SCAN+rVV10 relaxation, 3 runs (158 atoms): 263 to 770 s each on 16 vCPUs (AMD EPYC, Intel Xeon).", "r²SCAN+rVV10 single point, 3 runs (158 atoms): 286 to 960 s each on 32 vCPUs (AMD EPYC, Intel Xeon).", "rev-vdW-DF2 relaxation (158 atoms): 828 s on 8 vCPUs (AMD EPYC).", "rev-vdW-DF2 single point (158 atoms): 91 s on 32 vCPUs (AMD EPYC).", "vdW-DF2 relaxation (158 atoms): 1,474 s on 16 vCPUs (Intel Xeon).", "vdW-DF2 single point (158 atoms): 113 s on 32 vCPUs (AMD EPYC)."]}